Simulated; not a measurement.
{"material": "amorphous HfSiO₄", "defect": "interstitial Au", "method": "These results are calculated by density functional theory, in the hybrid HSE06 unless a key names another functional. The film is modelled by 6 periodic cells, with no surface, which were chosen from 8 for a low energy, a wide gap and few dangling bonds. First the learned potential PET-MAD-S 1.6 quenched them from the melt at about 70 K/ps, with springs to keep hot anions from pairing. r²SCAN then aged each by keeping whichever of over 100 local disturbances lowered it, and r²SCAN+rVV10 relaxed it to zero stress. Plain r²SCAN then relaxed its atoms once more. Each site is a random hollow of a cell. The film only relaxes about the defect, and isn't melted or annealed with it, so an impurity that was there during growth may be bonded otherwise. The search can move the defect by a bond or more, and to another place at each charge. Our plane-wave PAW DFT code relaxed each charge at fixed volume and spin, first in r²SCAN (500 eV) from distorted starts and from the neighbouring charges' structures, and then in HSE06 (450 eV) from the best of those, at Γ. Spin–orbit coupling and zero-point motion are left out. Charged cells have Kumagai and Oba's correction, and vertical levels that of Gake et al., both in our own code, with the film's dielectric constants from perturbation theory in r²SCAN, at Γ in one to three of its cells.", "known_error": "In our tests, mostly on vacancies, H and main-group guests in oxides and nitrides, a site's thermodynamic level in HSE06 moved by 0.05 eV in VASP at the same structures (root mean square), by 0.2 in a cell four times as large, and by 0.2 with 60% more starts, which moved a mean of six sites by 0.1. Most hardly moved, and a few by 1 eV or more. Those starts moved HSE06's vertical levels by 0.4 eV, and formation energies in both HSE06 and r²SCAN by 0.2, apart from two sites in Si₃N₄. Where we compared them, HSE06's gaps of such cells lay from about 1.5 eV under measured ones (SiO₂ and AlN) to about 1 over (Nb₂O₅), so whether a level near an edge is in a real film's gap isn't settled.", "check_against_measurements": "In HSE06, eleven vertical levels in amorphous oxides were 0.9 eV from measured absorption, photoemission and detrapping energies (root mean square), which misses our bar of 0.6, though an absorption also has the attraction that these leave out. The error in a change was 1.2 eV, against 2.1 for predicting none. HSE06's thermodynamic levels in two silicate glasses failed against redox potentials in melts: under 80% of pairs were in order, and changes were worse than predicting none. A melt compensates each charge and these cells don't, and the errors follow the defect's charge, by about 1 eV for each unit.", "definitions": "A level is the Fermi level at which two relaxed charges are equal in energy, whatever barrier lies between them. A vertical level keeps the atoms of its first charge, and has no attraction between electron and hole. Each method's edges are its own highest filled and lowest empty levels of the same cell with nothing added. They can be tail states, and they and the film's own traps can lie on the miscoordinated atoms that a fast quench leaves. U is the level at which a charge gains an electron less that at which it loses one. It is given only at sites where every carrier is on or beside the defect, and the spin on the Au changes in both steps with no bond between anions made or broken, so its mean needn't be the difference of the mean levels. A carrier counts as spread if under about half of it lies in a sphere of 15 atoms' volume. So small a cell can't hold a shallow, hydrogen-like state. A state with no unpaired electron is spin-restricted. Each method has its own state of each charge, which is the lowest that it found, except that one with a spread carrier has to be 0.7 eV lower to count, and one with a carrier trapped elsewhere 0.5 eV. Charges that weren't tried can be lower, as the film itself can trap further carriers. A bond is any contact within 0.45 Å of the covalent radii's sum that no third atom bridges at over 80°. Formation energies have the Fermi level at the method's own valence edge, and exchange atoms with fcc Au. They leave out what the glass itself gained, where undoing the defect shows a gain. If the Au held all the change, its formal valence would be the charge. An atom's spin or share is that in its Voronoi cell.", "charges_tried": ["+3", "+2", "+1", "0", "−1"], "site": "1 of 6", "place_angstrom": [7.04, 10.1, 1.72], "the_host_cells_atoms_by_number_of_bonds_in_r2scan": {"Hf": {"5": 2, "6": 12, "7": 2, "8": 2}, "O": {"2": 36, "3": 31, "4": 5}, "Si": {"4": 17, "5": 1}}, "structure_before_relaxing_made_from_the_r2scan_host": {"lattice_angstrom": [[11.572, 0.355, 0.356], [0.357, 11.033, -0.283], [0.352, -0.285, 11.253]], "positions_angstrom": {"Hf1": [3.25, 3.2, 6.67], "Hf2": [8.77, 5.44, 6.01], "Hf3": [0.59, 6.2, 6.61], "Hf4": [2.67, 8.62, 6.15], "Hf5": [2.84, 6.57, 9.41], "Hf6": [0.67, 9.71, -0.12], "Hf7": [3.5, 2.41, 3.36], "Hf8": [0.32, 1.63, 1.77], "Hf9": [6.57, 3.13, 6.55], "Hf10": [3.47, 0.75, 0.31], "Hf11": [0.49, 3.52, 4.79], "Hf12": [5.27, 6.72, 6.67], "Hf13": [10.59, 7.65, 10.1], "Hf14": [1.68, 0.74, 9.2], "Hf15": [11.48, 4.37, 10.07], "Hf16": [1.31, 0.48, 5.88], "Hf17": [6.05, 4.79, 9.26], "Hf18": [9.54, 1.51, 6.75], "O19": [0.95, 11.45, 3.17], "O20": [2.25, 2.2, 5.0], "O21": [1.36, 9.3, 1.7], "O22": [9.23, 7.22, 6.86], "O23": [10.44, 0.63, 1.52], "O24": [2.72, 4.37, 1.02], "O25": [3.57, 7.61, -0.39], "O26": [12.03, 2.6, 9.55], "O27": [6.79, 7.86, 6.3], "O28": [2.51, 6.87, 7.48], "O29": [1.27, 7.74, 10.05], "O30": [8.77, 8.81, 4.76], "O31": [7.35, 1.3, 6.93], "O32": [4.82, 6.25, 8.56], "O33": [0.79, 5.78, 1.98], "O34": [4.19, 7.6, 5.08], "O35": [7.98, 6.93, 1.69], "O36": [8.7, 7.55, 10.51], "O37": [-0.24, 2.93, 3.08], "O38": [8.14, 6.01, 4.29], "O39": [10.87, 5.4, 5.78], "O40": [4.35, 8.7, 7.47], "O41": [11.38, 2.32, 6.17], "O42": [5.96, 10.83, 7.88], "O43": [2.33, 1.64, 7.45], "O44": [4.88, 3.63, 7.69], "O45": [1.59, -0.82, 7.57], "O46": [10.54, 9.04, 8.75], "O47": [7.94, 2.31, 10.97], "O48": [0.63, 8.27, 6.69], "O49": [7.37, 4.51, 2.29], "O50": [1.61, 0.21, 11.35], "O51": [9.88, 5.38, 2.55], "O52": [4.13, 5.16, 5.46], "O53": [1.75, 9.58, 4.54], "O54": [8.53, -0.8, 2.84], "O55": [9.13, 0.39, 5.13], "O56": [3.86, 10.68, 9.33], "O57": [8.26, 9.83, 7.06], "O58": [7.31, 3.33, 8.68], "O59": [2.26, 4.65, 9.83], "O60": [8.8, 3.46, 6.42], "O61": [4.78, 4.02, 10.45], "O62": [3.35, 6.24, 2.9], "O63": [3.01, 2.12, 10.37], "O64": [1.59, 4.37, 6.51], "O65": [11.44, 6.11, 8.83], "O66": [4.05, 9.95, 0.64], "O67": [9.31, 1.62, 8.73], "O68": [11.15, 5.99, 11.46], "O69": [11.04, 9.53, 3.81], "O70": [12.18, 10.65, 9.55], "O71": [4.76, 1.98, 5.74], "O72": [7.08, 1.96, 2.25], "O73": [11.33, 11.1, 6.94], "O74": [7.05, 5.64, 10.69], "O75": [2.15, 4.15, 3.54], "O76": [9.59, 4.01, 9.84], "O77": [5.38, 1.24, 0.36], "O78": [3.33, -0.32, 5.83], "O79": [6.33, 10.63, 5.29], "O80": [10.3, 9.41, 0.4], "O81": [6.86, 3.3, 4.59], "O82": [6.02, 8.14, 0.68], "O83": [4.99, 3.48, 2.77], "O84": [5.7, 8.91, 9.7], "O85": [4.37, 0.65, 3.6], "O86": [2.46, 1.77, 1.84], "O87": [7.9, 0.17, 0.53], "O88": [1.85, 6.72, 5.0], "O89": [11.48, 3.96, 0.87], "O90": [6.81, 5.27, 6.91], "Si91": [6.59, 3.31, 3.01], "Si92": [7.07, 10.86, 6.71], "Si93": [3.26, 3.67, 10.72], "Si94": [2.26, 5.2, 2.3], "Si95": [9.12, -0.37, 1.41], "Si96": [0.91, 9.81, 3.16], "Si97": [11.12, 5.43, 1.56], "Si98": [4.96, 9.76, 8.54], "Si99": [8.31, 8.41, 6.26], "Si100": [9.52, 10.05, 4.04], "Si101": [4.74, 8.7, -0.11], "Si102": [7.26, 7.19, 0.26], "Si103": [11.75, 9.94, 8.05], "Si104": [6.94, 1.49, 0.7], "Si105": [8.58, 2.77, 9.56], "Si106": [3.35, 6.29, 4.53], "Si107": [4.61, 0.39, 5.17], "Si108": [8.31, 5.74, 2.7], "Au109": [7.04, 10.1, 1.72]}}, "gap_in_hse06_ev": 5.88, "gap_in_r2scan_ev": 4.72, "levels": [{"charges": "+3/+2", "above_valence_edge_in_hse06_ev": 0.44, "below_conduction_edge_in_hse06_ev": 5.44, "above_valence_edge_in_r2scan_ev": -0.88, "notes_on_hse06": ["Here a carrier lies mainly on the film's atoms beyond the defect's first neighbours at charge +3, in a trap that the film has anyway or that the defect made."]}, {"charges": "+2/+1", "above_valence_edge_in_hse06_ev": 0.95, "below_conduction_edge_in_hse06_ev": 4.93, "above_valence_edge_in_r2scan_ev": 0.25}, {"charges": "+1/0", "above_valence_edge_in_hse06_ev": 3.72, "below_conduction_edge_in_hse06_ev": 2.16, "above_valence_edge_in_r2scan_ev": 2.7}, {"charges": "0/−1", "above_valence_edge_in_hse06_ev": 2.78, "below_conduction_edge_in_hse06_ev": 3.1, "above_valence_edge_in_r2scan_ev": 1.93}, {"charges": "+1/−1", "above_valence_edge_in_hse06_ev": 3.25, "below_conduction_edge_in_hse06_ev": 2.63, "above_valence_edge_in_r2scan_ev": 2.32}], "vertical_levels": [{"from_charge": "+2", "to_charge": "+1", "above_valence_edge_in_hse06_ev": 2.38, "below_conduction_edge_in_hse06_ev": 3.5}, {"from_charge": "+1", "to_charge": "+2", "above_valence_edge_in_hse06_ev": -0.36, "below_conduction_edge_in_hse06_ev": 6.23, "notes_on_hse06": ["Here it lies within the valence band."]}, {"from_charge": "+1", "to_charge": "0", "above_valence_edge_in_hse06_ev": 5.81, "below_conduction_edge_in_hse06_ev": 0.07}, {"from_charge": "0", "to_charge": "+1", "above_valence_edge_in_hse06_ev": 0.6, "below_conduction_edge_in_hse06_ev": 5.28}, {"from_charge": "0", "to_charge": "−1", "above_valence_edge_in_hse06_ev": 3.81, "below_conduction_edge_in_hse06_ev": 2.07}, {"from_charge": "−1", "to_charge": "0", "above_valence_edge_in_hse06_ev": 1.81, "below_conduction_edge_in_hse06_ev": 4.06}], "u_by_charge_in_hse06_ev": {"+1": 2.77, "0": -0.94}, "states_in_hse06": [{"charge": "+3", "unpaired_electrons": 2, "carriers": "some trapped elsewhere in the film", "lowest_of_the_charges_tried_at_fermi_levels": "below 0.44 eV", "formation_energy_in_r2scan_ev": 0.58, "correction_included_in_hse06_ev": 2.44, "bonds_of_the_added_Au": "O at 2.04, O at 2.15, O at 2.16 Å", "atoms_with_most_spin": [{"atom": "O46", "spin": 0.85, "from_the_added_atom_angstrom": 6.5, "bonds": "Si at 1.74, Hf at 2.20 Å"}, {"atom": "Au109", "spin": 0.61}, {"atom": "O66", "spin": 0.22, "from_the_added_atom_angstrom": 2.2, "bonds": "Si at 1.65, Hf at 2.08, Au at 2.16 Å"}], "other_minima": [{"uncorrected_energy_over_this_in_hse06_ev": 0.64, "unpaired_electrons": 0, "carriers": "on or beside the defect"}], "unpaired_electrons_tried_in_either_method": [0, 2], "starts": {"HSE06": 2, "r²SCAN": 21}, "largest_force_ev_per_angstrom": 0.031, "relaxed_positions_of_atoms_that_moved_over_0.15_angstrom": {"Hf13": [10.69, 7.52, 10.27], "O71": [4.64, 1.95, 5.52], "O74": [6.86, 5.86, 10.7], "O82": [6.07, 8.35, 0.75], "O85": [4.55, 0.41, 3.56], "Au109": [5.69, 9.9, 2.19]}}, {"charge": "+2", "unpaired_electrons": 1, "carriers": "on or beside the defect", "lowest_of_the_charges_tried_at_fermi_levels": "above 0.44 eV and below 0.95 eV", "formation_energy_in_r2scan_ev": -0.3, "correction_included_in_hse06_ev": 1.38, "bonds_of_the_added_Au": "O at 2.04, O at 2.14, O at 2.16 Å", "atoms_with_most_spin": [{"atom": "Au109", "spin": 0.61}, {"atom": "O66", "spin": 0.23, "from_the_added_atom_angstrom": 2.2, "bonds": "Si at 1.65, Hf at 2.09, Au at 2.16 Å"}], "unpaired_electrons_tried_in_either_method": [1], "starts": {"HSE06": 2, "r²SCAN": 18}, "largest_force_ev_per_angstrom": 0.02, "relaxed_positions_of_atoms_that_moved_over_0.15_angstrom": {"O71": [4.65, 1.97, 5.52], "O74": [6.85, 5.84, 10.72], "O82": [6.04, 8.34, 0.76], "O85": [4.56, 0.42, 3.56], "Au109": [5.68, 9.9, 2.19]}}, {"charge": "+1", "unpaired_electrons": 0, "carriers": "on or beside the defect", "lowest_of_the_charges_tried_at_fermi_levels": "above 0.95 eV and below 3.25 eV", "formation_energy_in_r2scan_ev": -0.05, "correction_included_in_hse06_ev": 0.5, "bonds_of_the_added_Au": "O at 2.13, O at 2.21 Å", "unpaired_electrons_tried_in_either_method": [0, 2], "starts": {"HSE06": 1, "r²SCAN": 17}, "largest_force_ev_per_angstrom": 0.014, "relaxed_positions_of_atoms_that_moved_over_0.15_angstrom": {"O25": [3.63, 7.43, -0.39], "O35": [7.84, 6.96, 1.76], "O66": [3.83, 9.88, 0.46], "O74": [6.89, 5.84, 10.69], "O82": [5.99, 8.33, 0.75], "O85": [4.52, 0.48, 3.62], "Au109": [5.77, 9.86, 2.33]}}, {"charge": "0", "unpaired_electrons": 1, "carriers": "on or beside the defect", "formation_energy_in_r2scan_ev": 2.65, "bonds_of_the_added_Au": "Si at 2.34, O at 2.39 Å", "atoms_with_most_spin": [{"atom": "Au109", "spin": 0.54}, {"atom": "Si107", "spin": 0.15, "from_the_added_atom_angstrom": 2.3, "bonds": "O at 1.60, O at 1.61, O at 1.61, Au at 2.34 Å"}], "unpaired_electrons_tried_in_either_method": [1], "starts": {"HSE06": 1, "r²SCAN": 23}, "largest_force_ev_per_angstrom": 0.015, "relaxed_positions_of_atoms_that_moved_over_0.15_angstrom": {"Hf7": [3.68, 2.39, 3.59], "O53": [1.61, 9.54, 4.58], "O71": [4.69, 2.54, 5.45], "O78": [3.33, -0.58, 5.65], "O81": [7.0, 3.36, 4.51], "O86": [2.51, 1.73, 1.98], "Si107": [4.6, -0.53, 4.67], "Au109": [5.38, 8.74, 2.91]}}, {"charge": "−1", "unpaired_electrons": 0, "carriers": "on or beside the defect", "lowest_of_the_charges_tried_at_fermi_levels": "above 3.25 eV", "formation_energy_in_r2scan_ev": 4.58, "correction_included_in_hse06_ev": -0.19, "bonds_of_the_added_Au": "Si at 2.25, O at 2.34 Å", "unpaired_electrons_tried_in_either_method": [0], "starts": {"HSE06": 1, "r²SCAN": 22}, "largest_force_ev_per_angstrom": 0.037, "relaxed_positions_of_atoms_that_moved_over_0.15_angstrom": {"Hf7": [3.7, 2.37, 3.61], "Hf9": [6.51, 3.17, 6.42], "O53": [1.55, 9.51, 4.59], "O69": [10.93, 9.5, 3.69], "O71": [4.7, 2.58, 5.46], "O78": [3.31, -0.64, 5.6], "O81": [7.02, 3.35, 4.5], "Si107": [4.62, -0.68, 4.58], "Au109": [5.58, 8.77, 2.82]}}]}